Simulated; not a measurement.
{"property": "capture of carriers at a defect's level", "host": "diamond", "formula": "C", "space_group": "Fd-3m", "defect": "Au on a site of C", "symbol": "Au_C", "level": "(+2/+1)", "series": ["Capture at the levels of Au_C in diamond", "Capture at the (+2/+1) level of Au_C in diamond, alone and with a neighbouring defect", "Capture at the (+2/+1) level of defects on a site of C in diamond", "Capture at the (+2/+1) level of Au on a group-IV site, in several hosts"], "method": "Every value is calculated by DFT, and not measured, in our plane-wave PAW DFT code. Each is under its method's name: the screened hybrid HSE06; DD-r²SCAN, which is r²SCAN with a share of 1/ε∞ = 0.173 of unscreened exact exchange; the middle-range hybrid HISS; or plain r²SCAN, whose gap is too narrow. The cell has 216 sites, on r²SCAN's lattice, with a shifted 2×2×2 k-mesh and smooth cutoffs centred on 390 eV (HSE06 and HISS) and 420 eV (DD-r²SCAN and r²SCAN). Each charge's start came from a search of many sites, shapes and spins in r²SCAN and HSE06. HSE06 relaxed those starts. To find two states that a downhill path joins, one charge's structure is then given the other charge and relaxed. Each method relaxed both states at those spins, and followed each along the line through the minima, with closed shells kept unpolarised. Lower electronic states were searched for at both minima's structures, and not at the other points. The points take a looser SCF tolerance than the default, which moved a test's energy by under 0.2 meV. Where the carrier leaves its orbital on the defect, the difference of the two curves is extended as a straight line. Levels have Kumagai and Oba's correction (Phys. Rev. B 89, 195205), and count from that method's own band edges. Cross-sections follow Alkauskas, Yan and Van de Walle (Phys. Rev. B 90, 075202), on each method's anharmonic curves. All take HSE06's electron–phonon coupling with the bands within 26 meV of the edge, uncorrected for the cell's charge, and a point charge's Sommerfeld factor at HSE06's harmonic mean mass. That analysis is by our own code. There is no spin–orbit coupling, dispersion term, vibrational entropy or narrowing of the gap by vibrations.", "lab_check": {"result": "This kind missed most of the marks that were set before it was compared with measurements. Only its levels passed. The figures are HSE06's, mostly for Si, Ge and GaN, and no gate oxide or silicon nitride was checked.", "levels": "Passed in HSE06 and DD-r²SCAN, and missed in the other two. 55 of 57 were found, and missed by 0.13 eV on average (10% of the gap), and by up to 0.67. DD-r²SCAN's missed by 0.13, HISS's by 0.18 and r²SCAN's by 0.28. Differences within a host missed by 0.14 eV, which is 90% of their mean size, though those over 0.2 eV had the right sign in 93% of pairs. The only three in oxides (Ga₂O₃ and ZnO) were all about 0.4 eV too shallow (34 to 71% of their depth). HSE06's gaps of GaN and AlN are 8% too narrow, and the other hybrids' 5 to 16% too wide. Oxides' gaps may be further off.", "relaxation_energies": "Missed. 20 were too large by 0.17 eV on average (53% of the measured mean), as an offset and not a factor, and the other hybrids' were larger still. In GaN about 0.07 eV of that comes from how the measured ones are defined. Changes within a host were good to 28%, and those over 0.1 eV had the right sign in 96% of pairs. Ten phonon energies were 37% too low, largely as they leave out the ions beyond the cell.", "light": "Missed. All 16 energies were too low, by 0.45 eV on average (17%; DD-r²SCAN's missed by 12% and HISS's by 11%) and by up to 1.3 in ZnO, though changes over 0.2 eV within a host all had the right sign. Ten widths in GaN were within 11% on average, but their order was unreliable.", "cross_sections": "Missed badly. 30 of 44 got a value. The 16 that release under three times their relaxation energy were off by a median factor of 10, and by up to 10⁵. The other 14 were off by a median factor of about 6,000, and by up to 10¹⁰ or more, nearly all too low, as were all 7 at attractive centres.", "barriers": "Missed. The cross-sections' own had a value for only 11, which missed by 0.02 eV on average, or as much as their size. Of the 16 classical barriers on the curves, 8 were under 0.1 eV, and the rest were 0.12 to 2.3 eV. So a high barrier or a small cross-section here doesn't show that the real capture is slow."}, "known_error": "A random sample, of 69 levels of 25 defects, was repeated in HSE06 in a cell about twice as large, at one k-point. In gaps over 2 eV the levels moved by 0.3% of the gap on average, the relaxation energies by 1.5% of their mean and the barriers by 5% of theirs. In narrower gaps those were 1.3%, 7% and 27%, the last mostly in a few cases. Cross-sections typically moved under twofold, but at worst by over 10⁵ (in Ge). By the later, fuller set of those repeats, about one in nine distances between the minima, and one in seven Huang–Rhys factors, moved by 10% or more. Searching 26 crossings in all coordinates changed their barriers by about 20% of their mean, and lowered 5 by over 0.1 eV. In a small cell, VASP's HSE06 repeated 172 sums of the two relaxation energies to 0.3% of their mean in the wider gaps, and to 0.5% in the narrower. In one more it ended in another electronic state, and was 55% higher. A barrier that rests on an extended curve is rough. Searching 47 defects again, with three times the random moves, found a state that was over 0.1 eV lower at 5 of their 154 stable charges (3%), all in oxides.", "definitions": "Q is the mass-weighted distance along the straight line from the higher charge's minimum (x = 0) to the lower's (x = 1). A charge's relaxation energy is its energy at the other's structure above its own minimum. Its phonon energy is from the cell's curvature along Q about that minimum, and its Huang–Rhys factor counts the phonons in its relaxation. A barrier on the curves is the least classical energy at which the two states meet, with the carrier at its band's edge. Tunnelling or a crossing off the line can make a real activation energy far lower, and a repulsive centre's field adds to it. Marcus's is (released − λ)²/4λ, for the mean relaxation energy λ, where the two are within twofold. A capture is inverted if it releases more than the final charge's relaxation energy. Light's energies are vertical ones, between the level and that band's edge. They're given where they lie in the gap and both charges keep the carrier on the defect, and don't show that it glows. A width is at half height, for a Gaussian. It takes one vibration along the line for all those in the cell, and so is narrower than they would give wherever soft and stiff ones both take part. A cross-section is for direct capture by many phonons alone, into one final structure, and is the coefficient over √(3kT/m), with the density-of-states mass. It leaves out capture through excited or hydrogen-like states, other vibrations, Auger capture and light, so a real one can be far larger. The carrier is taken to be in its band, though many oxides trap holes by themselves. A host's atom between the sites, with an empty site beside it, has sometimes just swung aside by about 1 Å, with its bonds whole. A small v is a vacancy.", "notes_with_values_in_HSE06_unless_they_name_another_method": ["Some of these results are doubtful; see the notes after them."], "band_gap_eV": {"HSE06": 5.29, "DD-r²SCAN": 5.59, "HISS": 6.02, "r²SCAN": 4.36}, "level_above_valence_band_eV": {"HSE06": 0.61, "DD-r²SCAN": 0.7, "HISS": 0.78, "r²SCAN": 0.27}, "distance_between_the_minima_u½Å": {"HSE06": 1.41, "DD-r²SCAN": 1.39, "HISS": 1.5, "r²SCAN": 1.28}, "longest_move_of_an_atom_Å": {"HSE06": 0.09, "DD-r²SCAN": 0.09, "HISS": 0.09, "r²SCAN": 0.08}, "states": [{"charge": 2, "net_spin_μB": 1, "structure_in_HSE06": "One Au lies on a 4-fold site of C, with 7 C at 1.89 to 2.54 Å.", "relaxation_is_a_rough_one_from_an_extended_curve_in": "r²SCAN", "relaxation_energy_eV": {"HSE06": 0.2, "DD-r²SCAN": 0.21, "HISS": 0.23, "r²SCAN": 0.16}, "phonon_energy_meV": {"HSE06": 29, "DD-r²SCAN": 30, "HISS": 30, "r²SCAN": 29}, "Huang_Rhys_factor": {"HSE06": 6.9, "DD-r²SCAN": 6.9, "HISS": 7.9, "r²SCAN": 5.5}}, {"charge": 1, "net_spin_μB": 2, "structure_in_HSE06": "One Au lies on a 4-fold site of C, with 7 C at 1.89 to 2.52 Å.", "relaxation_energy_eV": {"HSE06": 0.18, "DD-r²SCAN": 0.19, "HISS": 0.21, "r²SCAN": 0.15}, "phonon_energy_meV": {"HSE06": 29, "DD-r²SCAN": 30, "HISS": 29, "r²SCAN": 30}, "Huang_Rhys_factor": {"HSE06": 6.3, "DD-r²SCAN": 6.4, "HISS": 7.3, "r²SCAN": 5.0}}], "electron_capture": {"reaction": "Au_C(+2) + e⁻ → Au_C(+1)", "centre": "attractive", "energy_released_eV": {"HSE06": 4.69, "DD-r²SCAN": 4.88, "HISS": 5.24, "r²SCAN": 4.09}, "barrier_rests_on_an_extended_curve_in": "HSE06, DD-r²SCAN, HISS and r²SCAN", "barrier_on_the_curves_eV": {"HSE06": "over 2.5", "DD-r²SCAN": "over 2.5", "HISS": "over 2.5", "r²SCAN": "over 2.5"}, "Marcus's_barrier_eV": {"HSE06": "over 2.5", "DD-r²SCAN": "over 2.5", "HISS": "over 2.5", "r²SCAN": "over 2.5"}, "emitted_light_eV": {"HSE06": 4.5, "DD-r²SCAN": 4.69, "HISS": 5.03, "r²SCAN": 3.94}, "its_width_at_0_K_eV": {"HSE06": 0.16, "DD-r²SCAN": 0.17, "HISS": 0.17}, "absorbed_light_that_frees_the_carrier_eV": {"HSE06": 4.88, "DD-r²SCAN": 5.09, "HISS": 5.48}, "doubts_on_the_cross_section": "In HSE06 the capture releases over three times its relaxation energy, where one vibration gives far too little, and other routes usually take over. The coupling is that of one of several orbitals of nearly the same energy, so the carrier's own may differ. An attractive centre often captures much faster through its hydrogen-like states.", "direct_multiphonon_cross_section_at_300_K_cm²": {"HSE06": "under 1e-24", "DD-r²SCAN": "under 1e-24", "HISS": "under 1e-24", "r²SCAN": "under 1e-24"}, "in_HSE06": {"coupling_eV_per_u½Å": 0.018, "coupling_taken_at": "Au_C(+1)", "Sommerfeld_factor_at_300_K": 34.0}}, "hole_capture": {"reaction": "Au_C(+1) + h⁺ → Au_C(+2)", "centre": "repulsive", "energy_released_eV": {"HSE06": 0.61, "DD-r²SCAN": 0.7, "HISS": 0.78, "r²SCAN": 0.27}, "barrier_rests_on_an_extended_curve_in": "HSE06, DD-r²SCAN, HISS and r²SCAN", "barrier_on_the_curves_eV": {"r²SCAN": 0.02}, "Marcus's_barrier_eV": {"HSE06": 0.23, "DD-r²SCAN": 0.32, "HISS": 0.34, "r²SCAN": 0.02}, "emitted_light_eV": {"HSE06": 0.41, "DD-r²SCAN": 0.49, "HISS": 0.54}, "its_width_at_0_K_eV": {"HSE06": 0.18, "DD-r²SCAN": 0.19, "HISS": 0.2}, "absorbed_light_that_frees_the_carrier_eV": {"HSE06": 0.79, "DD-r²SCAN": 0.89, "HISS": 0.99, "r²SCAN": 0.42}, "doubts_on_the_cross_section": "In HSE06 the capture releases over three times its relaxation energy, where one vibration gives far too little, and other routes usually take over.", "direct_multiphonon_cross_section_at_300_K_cm²": {"HSE06": 1.1e-20, "DD-r²SCAN": 1.5e-21, "HISS": 8.8e-22, "r²SCAN": 1.6e-18}, "its_range_among_the_hybrids_in_decades": 1.1, "in_HSE06": {"coupling_eV_per_u½Å": 0.02, "coupling_taken_at": "Au_C(+2)", "Sommerfeld_factor_at_300_K": 0.00097, "coefficient_at_300_K_cm³_per_s": 1.6e-13, "cross_section_cm²": {"150 K": 1.9e-22, "450 K": 1.1e-19}, "its_activation_energy_near_300_K_eV": 0.15}}, "agreement_between_methods": {"the_level_lies": {"in the gap's lower half": "HSE06, DD-r²SCAN, HISS and r²SCAN"}, "the_lower_barrier_on_the_curves_is": {"the hole's": "HSE06, DD-r²SCAN, HISS and r²SCAN"}, "the_electron's_capture_is": {"inverted": "HSE06, DD-r²SCAN, HISS and r²SCAN"}, "the_hole's_capture_is": {"inverted": "HSE06, DD-r²SCAN, HISS and r²SCAN"}, "range_of_λ_among_the_hybrids_as_percent_of_its_mean": 16}, "atoms_in_HSE06": {"orbital_that_takes_the_carrier": "By Löwdin's projections at x = 0.5 and one k-point, which can make like atoms differ, it has 26% on C4 (mostly p), 26% on C3 (mostly p) and 18% on Au1 (mostly d), and 4% on the half of the atoms that is furthest from the defect.", "bonds_and_near_distances_that_change_most_Å_from_+2_to_+1": ["C3–C4 3.02 → 3.15", "C5–Au1 2.535 → 2.603", "C6–Au1 2.535 → 2.603", "C9–Au1 2.568 → 2.519", "C8–Au1 2.568 → 2.519", "C10–C2 1.478 → 1.502", "C7–C3 1.510 → 1.486"], "columns": "atom | place at x = 0, in Å from the defect's middle | move to x = 1, in Å | moments at x = 0 and 1, in μB", "nearest_atoms": ["Au1 | 0.00 0.00 0.00 | -0.09 -0.01 -0.01 | 0.20 0.46", "C1 | 1.09 1.09 1.09 | 0.00 -0.05 -0.05 | 0.30 0.25", "C2 | 0.99 -1.14 -1.14 | 0.01 0.04 0.04 | 0.03 0.00", "C3 | -1.14 0.99 -1.14 | 0.00 0.05 -0.05 | 0.03 0.25", "C4 | -1.14 -1.14 0.99 | 0.00 -0.05 0.05 | 0.03 0.25", "C5 | 1.79 -0.03 1.79 | 0.01 0.00 -0.01 | 0.03 0.03", "C6 | 1.79 1.79 -0.03 | 0.01 -0.01 0.00 | 0.03 0.03", "C7 | -0.06 1.76 -1.87 | 0.00 0.03 -0.02 | 0.00 0.03", "C8 | -1.87 -0.06 1.76 | 0.00 -0.01 0.01 | 0.00 0.02", "C9 | -1.87 1.76 -0.06 | 0.00 0.01 -0.01 | 0.00 0.02", "C10 | -0.05 -1.88 -1.88 | 0.01 0.02 0.02 | 0.01 0.01"]}, "curves_in_HSE06": {"columns": "x | Q in u½Å | the cell's energy in eV above its own minimum, of Au_C(+2) | of Au_C(+1). Brackets mark a point that the curve leaves out, as one charge's electrons are changing their state there or before it, and a dash one that wasn't obtained.", "points": ["-3.34 | -4.73 | 2.607 | –", "-2.50 | -3.54 | 1.412 | –", "-1.68 | -2.38 | 0.617 | –", "-0.84 | -1.19 | 0.147 | (0.352)", "0.00 | 0.00 | 0.000 | 0.183", "0.25 | 0.35 | 0.012 | 0.104", "0.50 | 0.71 | 0.049 | 0.047", "0.75 | 1.06 | 0.111 | 0.012", "1.00 | 1.41 | 0.198 | 0.000", "1.85 | 2.62 | (0.300) | 0.158", "2.64 | 3.74 | – | 0.620", "3.43 | 4.84 | – | 1.409", "4.25 | 6.01 | – | 2.602"]}, "host_crystal": {"primitive_cell_Å": ["0.0000 1.7799 -1.7799", "-1.7799 -1.7799 0.0000", "0.0000 1.7799 1.7799"], "supercell_matrix": [[-3, 0, 3], [-3, 0, -3], [-3, -6, -3]], "nearest_image_Å": 10.7, "means_over_directions_in_r²SCAN": {"optical_permittivity": 5.78, "static_permittivity": 5.78}, "masses_of_one_band_and_valley_in_HSE06": {"electron": {"density_of_states": 0.48, "harmonic_mean": 0.37}, "hole": {"density_of_states": 0.61, "harmonic_mean": 0.33}}}, "notes_on_the_results": {"notes_with_values_in_HSE06_unless_they_name_another_method": ["In the search for starts Au_C(+1) had another spin within 0.1 eV, so its spin is undecided.", "In r²SCAN the curves leave out one or more points at or between the minima, from where the energy or slope breaks from their trend, so barriers beyond that are less sure."]}, "run_times": ["HSE06 relaxation and search for lower electronic states in our DFT code, 3 runs (216 atoms): 25 to 39 s each on one H100.", "HSE06 in our DFT code: both charges' relaxations, the points of both curves, and the searches for lower electronic states (216 atoms): 251 s on one H100.", "HSE06 relaxation of the perfect supercell, and band edges in the primitive cell, in our DFT code (216 atoms): 9 s on one H200.", "HSE06 electron–phonon couplings with the band edges in our DFT code (216 atoms): 134 s on one H100.", "DD-r²SCAN in our DFT code: both charges' relaxations, the points of both curves, and the searches for lower electronic states (216 atoms): 305 s on one H100.", "DD-r²SCAN relaxation of the perfect supercell, and band edges in the primitive cell, in our DFT code (216 atoms): 13 s on one H100.", "HISS in our DFT code: both charges' relaxations, the points of both curves, and the searches for lower electronic states (216 atoms): 245 s on one H100.", "HISS relaxation of the perfect supercell, and band edges in the primitive cell, in our DFT code (216 atoms): 27 s on one H200.", "r²SCAN in our DFT code: both charges' relaxations, the points of both curves, and the searches for lower electronic states (216 atoms): 1,275 s on 32 vCPUs (AMD EPYC 9755).", "r²SCAN relaxation of the perfect supercell, and band edges in the primitive cell, in our DFT code (216 atoms): 27 s on 32 vCPUs (AMD EPYC 9755)."]}